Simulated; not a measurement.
{"formula": "C20H14CuN10O14S4", "space_group": "P-1", "property": "refractive index and optical absorption", "method": {"name": "r²SCAN+rVV10 by independent particles, moved to HSE06's gap, without excitons, local fields, phonons or spin–orbit coupling", "program": "dft", "known_error": "We have no test on magnets, and in our tests on 54 other crystals with direct gaps over 1.2 eV, it missed the refractive index measured below the gap by 3% on average."}, "notes": ["In a magnet one shift for all transitions is crude, and those within an ion's own shell, which colour many such crystals, are missing. Local fields would lower the index and the absorption most for light polarised perpendicular to its chains.", "The onsets share the error of HSE06's gap. In our tests on nine magnetic oxides of copper, HSE06's gap was always wider than the measured one, by 1.4 eV on average.", "Coordinates of k are in the reciprocal axes of the conventional cell.", "The remaining notes are on the crystal's structure and ground state.", "Without a U, the gap in r²SCAN+rVV10 of a compound with moments on an open d shell can be several times too narrow.", "r²SCAN+rVV10 can choose the wrong magnetic order, or give one to a crystal that really has none."], "caution": "The crystal's structure or ground state is in some doubt; see the notes after the results.", "structure": {"cell": {"a": 8.895, "b": 9.128, "c": 10.327, "alpha": 65.23, "beta": 86.98, "gamma": 69.23}, "sites": [["Cu", "1a", 0, 0, 0], ["C", "2i", 0.0784, 0.3475, 0.7252], ["C", "2i", 0.0987, 0.1851, 0.7211], ["C", "2i", 0.1449, 0.463, 0.6315], ["C", "2i", 0.2007, 0.071, 0.2329], ["C", "2i", 0.1969, 0.1555, 0.6121], ["C", "2i", 0.2336, 0.424, 0.5287], ["C", "2i", 0.2623, 0.2689, 0.5186], ["C", "2i", 0.2912, 0.9668, 0.1568], ["C", "2i", 0.4508, 0.4502, 0.0488], ["C", "2i", 0.4829, 0.7724, 0.0737], ["O", "2i", 0.0544, 0.7023, 0.0697], ["O", "2i", 0.0405, 0.0748, 0.8001], ["O", "2i", 0.0702, 0.4411, 0.2046], ["O", "2i", 0.1338, 0.9296, 0.6157], ["O", "2i", 0.3131, 0.6558, 0.4652], ["O", "2i", 0.3436, 0.5324, 0.3204], ["O", "2i", 0.3823, 0.9162, 0.5952], ["N", "2i", 0.0213, 0.5956, 0.1769], ["N", "2i", 0.2295, 0.9388, 0.0609], ["N", "2i", 0.2398, 0.9876, 0.6076], ["N", "2i", 0.302, 0.5457, 0.4317], ["N", "2i", 0.3365, 0.83, 0.0118], ["H", "2i", 0.0874, 0.1688, 0.1695], ["H", "2i", 0.127, 0.5828, 0.6388], ["H", "2i", 0.1727, -0.0143, 0.3345], ["H", "2i", 0.2728, 0.1347, 0.2544], ["H", "2i", 0.3399, 0.2364, 0.4426], ["H", "2i", 0.3507, 0.5333, 0.0813], ["H", "2i", 0.4749, 0.6607, 0.8561], ["S", "2i", 0.3497, 0.3764, 0.9541], ["S", "2i", 0.4966, 0.8555, 0.1935]], "relaxed_in": "r²SCAN+rVV10", "starting_structure": "a measured one from the Crystallography Open Database"}, "values": {"refractive_index_at_long_wavelengths": 1.89, "electronic_permittivity": 3.59, "refractive_index_at_589_nm": 1.99, "refractive_index_at_589_nm_by_polarisation": {"at 52° from a": 1.76, "at 13° from b": 2.07, "at 41° from c": 2.11}, "birefringence_at_long_wavelengths": 0.278, "birefringence_at_589_nm": 0.349, "abbe_number": null, "onset_of_direct_absorption_at_1_per_μm_eV": 2.88, "onset_above_band_gap_eV": 0.2, "onset_of_direct_absorption_at_10_per_μm_eV": 3.34, "direct_absorption_at_589_nm_per_μm": 0, "efficiency_of_an_ideal_solar_cell_0.5_μm_thick_by_direct_absorption_percent": 5.9}, "ground_state": {"method": "r²SCAN+rVV10", "program": "dft", "energy_above_hull_meV_per_atom": 548, "magnetic_order": "ferromagnetic", "kind_of_order_is_decided_in_this_method": false}, "notes_on_the_results": {"notes": ["Every transition is moved up by 0.98 eV, which makes the least direct gap 2.68 eV, as in HSE06. That is also its band gap.", "The transition across r²SCAN+rVV10's least direct gap, at a point near k = (0.32, 0.46, −0.21), is forbidden or nearly so: its Kane energy 2|p|²/m is under 0.01 eV. The first transition at that point whose mean Kane energy is 1 eV or more lies 1.25 eV higher.", "Some polarisation reaches 1 per μm at 2.82 eV, and at 3.01 eV all of them do, a spread of 0.19 eV. The first polarisation lies nearly perpendicular to the bc plane and the last at 47° from b, 78° apart.", "Up to 10 eV, the mean ε₂, smoothed by 0.1 eV, has 6 peaks, of which the lowest in energy and the most prominent are 1.8 at 3.4 eV, 3.2 at 4.0 eV, 3.9 at 5.8 eV and 2.1 at 7.4 eV.", "The mean index rises by 0.0962 from 656 to 486 nm, for an Abbe number of 10.3, which doesn't count, since the crystal absorbs at or near those wavelengths.", "Sunlight (AM1.5G) offers 4.2 mA/cm² above the band gap of 2.68 eV, of which a film 500 nm thick on a mirror, with no reflection at its front, absorbs 2.7. With only the radiative loss of a perfect absorber with that gap, a film's efficiency would be 5.9%.", "The remaining notes are on the crystal's structure and ground state.", "The crystal's relaxation moved far from the starting structure.", "Its volume ends 8% smaller than in the measured structure from which it began. The calculation leaves out thermal and zero-point expansion.", "The magnetic order is undecided, since the lowest states are too close to rank with confidence. The spins lie 8.9 Å or more apart and hardly couple, so they would be paramagnetic at all but the lowest temperatures."]}, "run_times": {"this_property": ["HSE06 single point with band energies (63 atoms, 12 k-points, bands at 7 k-points, spin-polarised): 86 s on 32 vCPUs (AMD EPYC).", "r²SCAN+rVV10 single point with independent-particle optics (63 atoms, 64 k-points, 299 bands, k·p interpolation between the k-points, spin-polarised): 3.9 min on 16 vCPUs (AMD EPYC).", "r²SCAN+rVV10 single point with independent-particle optics (63 atoms, 64 k-points, 1 k-point for the optics, 84 empty bands, spin-polarised): 3.1 min on 16 vCPUs (AMD EPYC).", "Together these used 2.6 vCPU-hours."]}}